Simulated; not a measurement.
{"formula": "Ba2Ta15O32", "space_group": "R-3", "property": "electric field gradients and quadrupole couplings", "method": {"name": "r²SCAN", "program": "dft", "known_error": "In our tests on 74 crystals, 83 quadrupole couplings of various elements lay typically 10% from the measured ones, and within 25% four times in five, though small ones can be far off."}, "notes": ["The gradients are for atoms at rest. Vzz is the tensor's principal value of largest size. A coupling is the size of eQVzz/h, for the isotope's tabulated quadrupole moment Q (Stone, IAEA, INDC(NDS)-0833, 2021). A site's number counts its element's sites in the structure's order.", "Spin–orbit coupling is left out, which can move the gradients at and beside Ta. In our tests it moved some heavy elements' by next to nothing, and Bi's in Bi₂Se₃ by over half."], "caution": "Some of these results are doubtful; see the notes after them.", "values": {"sites": {"Ba": {"Vzz_1e21_V_per_m2": -2.52, "asymmetry": 0.0, "isotope": "137Ba", "quadrupole_coupling_size_MHz": 14.4, "highest_NQR_line_MHz": 7.19}, "Ta1": {"Vzz_1e21_V_per_m2": 4.43, "asymmetry": 0.0, "isotope": "181Ta", "quadrupole_coupling_size_MHz": 339, "highest_NQR_line_MHz": 72.7}, "Ta2": {"Vzz_1e21_V_per_m2": 6.62, "asymmetry": 0.0, "isotope": "181Ta", "quadrupole_coupling_size_MHz": 508, "highest_NQR_line_MHz": 109}, "Ta3": {"Vzz_1e21_V_per_m2": -16.8, "asymmetry": 0.1, "isotope": "181Ta", "quadrupole_coupling_size_MHz": 1292, "highest_NQR_line_MHz": 276}, "Ta4": {"Vzz_1e21_V_per_m2": -5.09, "asymmetry": 0.81, "isotope": "181Ta", "quadrupole_coupling_size_MHz": 390, "highest_NQR_line_MHz": 77.7}, "O1": {"Vzz_1e21_V_per_m2": -1.71, "asymmetry": 0.0, "Vzz_axis": "along c", "isotope": "17O", "quadrupole_coupling_size_MHz": 1.06, "highest_NQR_line_MHz": 0.317}, "O2": {"Vzz_1e21_V_per_m2": 1.71, "asymmetry": 0.66, "Vzz_axis": "at 47° to its shortest bond (to Ta)", "isotope": "17O", "quadrupole_coupling_size_MHz": 1.06, "highest_NQR_line_MHz": 0.296}, "O3": {"Vzz_1e21_V_per_m2": 2.0, "asymmetry": 0.92, "Vzz_axis": "towards a neighbouring Ta", "isotope": "17O", "quadrupole_coupling_size_MHz": 1.24, "highest_NQR_line_MHz": 0.331}, "O4": {"Vzz_1e21_V_per_m2": 0.96, "asymmetry": 0.6, "Vzz_axis": "at 51° to its shortest bond (to Ta)", "isotope": "17O", "quadrupole_coupling_size_MHz": 0.592, "highest_NQR_line_MHz": 0.167}, "O5": {"Vzz_1e21_V_per_m2": -3.27, "asymmetry": 0.12, "Vzz_axis": "at 87° to its shortest bond (to Ta)", "isotope": "17O", "quadrupole_coupling_size_MHz": 2.02, "highest_NQR_line_MHz": 0.605}, "O6": {"Vzz_1e21_V_per_m2": -2.14, "asymmetry": 0.3, "Vzz_axis": "at 87° to its shortest bond (to Ta)", "isotope": "17O", "quadrupole_coupling_size_MHz": 1.32, "highest_NQR_line_MHz": 0.39}}}, "structure": {"cell": {"a": 7.8, "c": 35.606}, "sites": [["Ba", "6c", 0, 0, 0.3603], ["Ta", "3a", 0, 0, 0], ["Ta", "6c", 0, 0, 0.1389], ["Ta", "18f", 0.0234, 0.2147, 0.5324], ["Ta", "18f", 0.0695, 0.4743, 0.401], ["O", "6c", 0, 0, 0.2377], ["O", "18f", 0.0105, 0.2147, 0.0317], ["O", "18f", 0.0298, 0.2353, 0.4314], ["O", "18f", 0.0589, 0.2338, 0.293], ["O", "18f", 0.0599, 0.2363, 0.8958], ["O", "18f", 0.0723, 0.2381, 0.1668]], "relaxed_in": "r²SCAN", "starting_structure": "a measured one from the Crystallography Open Database"}, "ground_state": {"method": "r²SCAN", "program": "dft", "energy_above_hull_meV_per_atom": 0, "magnetic_order": "none"}, "notes_on_the_results": {"notes": ["By Löwdin's projections, O3's p orbital along the axis of Vzz holds 1.62 electrons, and the two across it 1.68 each on average; O5's p orbital along the axis of Vzz holds 1.72 electrons, and the two across it 1.64 each on average; O6's p orbital along the axis of Vzz holds 1.68 electrons, and the two across it 1.62 each on average. These counts move charge from anions to cations, so they compare only between sites with like neighbours, and to about 0.03 electron. So small an imbalance says little about the gradient.", "At Ba, Ta1, Ta2, Ta3 and Ta4, a coarser mesh of k-points may change the gradient by up to a quarter, or by 0.04 × 10²¹ V/m² where it is small.", "Where the asymmetry is near 1, Vzz's sign and axis say little.", "The remaining notes are on the crystal's structure and ground state.", "The ground state's Fermi level lies less than 0.1 eV above a gap of about 1.4 eV, with 1 electron between them for every 49 atoms."]}, "run_times": {"this_property": ["r²SCAN single point with electric field gradients, 2 runs (49 atoms): 22 s (196 k-points) and 38 s (81 k-points) on 16 vCPUs (AMD EPYC).", "r²SCAN single point (49 atoms, 196 k-points): 1.9 min on 16 vCPUs (AMD EPYC).", "Together these used 47 vCPU-minutes."]}}